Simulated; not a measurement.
{"material": "amorphous SiO₂/largely crystalline HfO₂ with an oxide layer of 75% Ti and 25% Ce", "family": "dipole layers between amorphous silica and largely crystalline hafnia", "design": {"dopant": "Ti", "codopant": "Ce", "share": 25}, "added_cations_1e14_per_cm2": {"Ce": 1.81, "Ti": 5.44}, "method": "Learned potentials made this structure. NEP89 quenched the two films, and PET-MAD relaxed them, and then, with every mass set to 25 u, melted the middle of the stack at 5000 K, held it at 3200 K for 4.5 ps, cooled it to 1400 K in 9 ps and then to 100 K, and relaxed it. r²SCAN at 500 eV (PAW, Γ point, dipole correction) then relaxed it for up to 12 steps, towards 0.12 eV/Å. Atoms tagged 0 stayed where the potentials put them, and those tagged 2 moved as one body. The undoped stacks' and crystalline oxides' values were calculated beforehand in the DFT code, with the same PAW files. A threshold shift is the vacuum step of a blank, which is the same stack with a layer of HfO₂, less this stack's.", "check_against_measurements": "This method missed its check: for six elements, differences between mean shifts were 0.32 V off, where 0.25 was allowed and predicting no change gives 0.44. That supports a large change's direction, and not its size. The other quantities are unchecked. No measured shift was compared for Ce. Measured with Ti alone, in other stacks: about +0.25 V for 1 nm of its oxide (Maeng et al., Applied Physics Letters 96, 082905, 2010).", "limits": "There is no silicon channel, gate metal or fixed charge, and the layer was put at the interface by hand. The potentials have no explicit long-range electrostatics. PET-MAD's energies favour large dipoles more than r²SCAN's do, so it probably exaggerates differences between layers. The slab's free faces can set its gap. The melt's height is fixed by an assumed volume for each oxide, which the added thickness mostly repeats.", "note": "This is one small glass. Its step scatters from glass to glass by 0.6 to 1.2 V, depending on the layer, so only the mean of many is a prediction. A state's shares are as the DFT code divides it among the atoms, and another division would give other shares.", "zero_of_the_shifts": "The blank only adds HfO₂ to HfO₂, which should shift nothing, yet its vacuum step lies 0.26 ± 0.05 V from that of the stack with no layer, for an unknown cause. So the zero of these shifts is unsure by about that much, and those from the blank were mostly more negative than the measured ones.", "threshold_shift_of_all_cells_V": {"mean": -0.278, "standard_error": 0.061, "cells": 122, "mean_from_the_stack_with_no_layer": -0.015}, "r2SCAN": {"vacuum_step_hafnia_less_silica_eV": -0.294, "slab_gap_eV": 1.321, "highest_filled_state_shares": {"O": 0.95, "Si": 0.0, "Hf": 0.05, "Ce": 0.01, "Ti": 0.0}, "lowest_empty_state_shares": {"O": 0.04, "Si": 0.0, "Hf": 0.0, "Ce": 0.95, "Ti": 0.01}, "threshold_shift_V": -0.16, "largest_force_left_eV_per_angstrom": 0.303, "dopants": {"Ce": {"effective_coordination_number": 4.7, "oxygen_bond_angstrom": 2.23, "share_of_its_oxygens_on_Si": 0.17, "share_of_its_oxygens_on_Hf": 0.75}, "Ti": {"effective_coordination_number": 3.88, "oxygen_bond_angstrom": 1.838, "share_of_its_oxygens_on_Si": 0.24, "share_of_its_oxygens_on_Hf": 0.57}}, "Si_O_Si_bridges": 43, "oxygens_on_one_Si": 10, "O_O_bonds": 0}, "structure_from_the_learned_potentials": {"cell_angstrom": [10.5, 10.5, 29.0], "elements": "O O Si Si Si O O O Si O O Si O O Si O Si O Si Si O O O O O Si O Si O O O O Si O Si Si O O Si O O O O Si O O O O O O Si O O Si O O O O O O Si O Si O Si Si O O O Si Si O O O O O O O Hf O O Hf O Hf O Hf Hf O Hf O Hf Hf O O Hf O O O Hf O O O O O O Hf O O Hf O O Hf O O Hf O Hf O Hf O Hf Hf Hf O Hf O Hf O O O Hf O O O O O O O O O Hf O O Hf O O O Ce O O Ti Ti O O O Ti O O O O Ce O O O Ti O Ti Ti", "tags": "111000111001100110111010000111100000001000100111101011110011111010111000221111211121221112211211222122211221112111112111122122111212121122111112111111111111111111111111", "positions_angstrom": [[2.775, 7.797, 11.143], [10.135, 4.021, 10.083], [0.193, 5.401, 10.722], [5.177, 0.056, 6.756], [10.236, 8.836, 7.142], [8.065, 0.122, 8.455], [2.092, 3.203, 18.135], [1.829, 10.223, 10.492], [7.432, 9.663, 11.572], [1.141, 4.42, 7.535], [4.697, 5.555, 5.575], [0.818, 3.515, 13.068], [0.234, 8.886, 19.604], [2.021, 5.082, 5.17], [1.091, 3.98, 5.969], [1.328, 8.865, 12.928], [1.944, 8.335, 14.371], [6.965, 6.523, 6.718], [9.317, 10.398, 9.464], [4.74, 4.848, 9.336], [1.139, 6.075, 9.572], [5.476, 10.496, 8.319], [8.044, 6.754, 9.12], [4.266, 1.364, 6.357], [8.49, 2.088, 6.726], [3.159, 6.142, 5.701], [2.283, 10.496, 5.385], [5.152, 10.41, 9.857], [0.689, 5.035, 12.259], [1.725, 2.348, 10.14], [4.775, 6.378, 9.864], [9.384, 10.019, 6.346], [2.674, 8.983, 5.899], [4.204, 9.258, 6.476], [2.622, 1.268, 6.369], [8.585, 3.684, 6.382], [8.774, 4.814, 7.563], [2.877, 6.382, 7.288], [2.42, 0.994, 9.588], [6.706, 0.15, 6.149], [2.934, 7.616, 5.017], [1.292, 8.655, 6.73], [9.959, 1.381, 9.592], [8.154, 0.487, 6.877], [1.854, 2.555, 5.79], [8.913, 10.042, 10.998], [3.183, 4.531, 9.076], [6.955, 10.082, 13.08], [5.353, 3.868, 10.459], [9.471, 7.399, 6.949], [6.206, 4.218, 11.81], [7.084, 4.106, 5.791], [7.286, 8.097, 11.189], [0.154, 2.523, 10.471], [4.771, 8.892, 10.176], [5.028, 7.197, 12.363], [10.009, 3.853, 5.536], [5.543, 4.683, 7.939], [10.284, 8.972, 16.93], [9.548, 6.53, 11.202], [7.935, 6.712, 10.717], [5.182, 4.54, 13.054], [2.392, 9.281, 11.732], [2.164, 1.002, 7.929], [4.374, 7.522, 10.932], [2.068, 5.464, 8.351], [10.445, 2.468, 12.096], [3.975, 1.013, 10.017], [7.18, 2.986, 12.19], [8.352, 6.4, 7.581], [6.032, 5.204, 6.465], [10.206, 9.215, 8.722], [9.366, 3.368, 22.338], [1.86, 10.228, 21.72], [3.422, 7.728, 14.297], [8.966, 8.244, 13.344], [2.052, 9.519, 15.499], [1.94, 7.539, 17.683], [3.303, 8.629, 22.168], [7.944, 9.425, 17.317], [5.529, 9.241, 19.192], [8.858, 8.436, 18.769], [9.945, 8.712, 23.983], [5.795, 3.686, 20.844], [1.891, 1.633, 23.644], [3.072, 1.592, 21.982], [5.08, 10.16, 13.912], [4.94, 5.712, 21.077], [0.729, 3.052, 16.418], [4.12, 3.41, 22.134], [8.678, 1.449, 22.134], [0.679, 0.253, 20.154], [10.185, 6.71, 18.556], [6.802, 4.784, 22.879], [5.951, 10.454, 20.996], [4.776, 3.588, 16.354], [9.757, 7.062, 22.097], [7.204, 7.775, 23.91], [5.928, 6.648, 22.958], [9.389, 0.394, 14.458], [9.871, 10.203, 21.843], [1.496, 3.584, 21.845], [1.972, 8.68, 23.798], [6.803, 1.97, 21.363], [5.12, 1.596, 14.133], [0.617, 6.955, 23.558], [1.714, 6.844, 21.86], [2.031, 1.84, 20.236], [5.831, 7.292, 19.886], [2.234, 5.217, 19.862], [1.883, 5.059, 23.868], [3.833, 3.19, 14.466], [1.243, 5.147, 16.578], [5.357, 9.454, 15.688], [6.431, 2.628, 17.014], [4.461, 1.203, 20.28], [8.711, 5.272, 22.099], [4.782, 6.454, 18.37], [0.778, 3.568, 19.818], [7.298, 4.382, 17.418], [1.434, 7.092, 19.791], [3.014, 5.205, 22.159], [0.503, 3.417, 23.539], [3.034, 8.192, 20.243], [8.373, 8.571, 22.504], [9.887, 1.452, 23.826], [6.04, 10.15, 17.45], [9.993, 5.034, 20.426], [1.988, 0.148, 18.395], [7.37, 10.365, 22.502], [3.525, 1.805, 18.619], [9.907, 5.242, 23.879], [9.937, 1.792, 20.367], [5.388, 8.42, 21.721], [7.509, 4.51, 20.248], [7.908, 9.207, 20.33], [3.933, 6.795, 23.22], [4.299, 0.052, 22.406], [6.808, 1.289, 18.461], [7.364, 6.912, 21.472], [8.68, 5.131, 18.69], [7.413, 1.056, 15.952], [4.788, 3.479, 19.029], [0.679, 10.302, 23.432], [2.405, 2.454, 15.642], [10.065, 3.726, 18.155], [7.164, 5.472, 11.356], [7.951, 1.852, 13.793], [10.239, 1.305, 16.876], [0.74, 7.26, 14.813], [4.681, 6.286, 14.013], [9.122, 0.102, 16.184], [7.54, 6.926, 18.803], [7.327, 3.476, 15.11], [9.07, 6.012, 16.52], [0.298, 6.617, 16.664], [2.376, 3.206, 13.071], [3.616, 9.983, 12.538], [6.142, 6.279, 15.126], [4.628, 1.101, 17.177], [3.622, 5.076, 17.506], [3.533, 5.203, 14.924], [6.452, 0.187, 10.747], [8.675, 5.643, 13.996], [9.844, 6.889, 13.344], [0.04, 3.436, 14.489], [7.633, 5.272, 15.452], [1.552, 9.306, 17.223]]}, "structure_after_r2SCAN": {"cell_angstrom": [10.5, 10.5, 29.0], "elements": "O O Si Si Si O O O Si O O Si O O Si O Si O Si Si O O O O O Si O Si O O O O Si O Si Si O O Si O O O O Si O O O O O O Si O O Si O O O O O O Si O Si O Si Si O O O Si Si O O O O O O O Hf O O Hf O Hf O Hf Hf O Hf O Hf Hf O O Hf O O O Hf O O O O O O Hf O O Hf O O Hf O O Hf O Hf O Hf O Hf Hf Hf O Hf O Hf O O O Hf O O O O O O O O O Hf O O Hf O O O Ce O O Ti Ti O O O Ti O O O O Ce O O O Ti O Ti Ti", "tags": "111000111001100110111010000111100000001000100111101011110011111010111000221111211121221112211211222122211221112111112111122122111212121122111112111111111111111111111111", "positions_angstrom": [[2.797, 7.818, 11.0], [10.151, 4.069, 10.102], [0.247, 5.458, 10.685], [5.177, 0.056, 6.756], [10.236, 8.836, 7.142], [8.065, 0.122, 8.455], [2.438, 3.545, 18.004], [1.823, 10.25, 10.385], [7.414, 9.642, 11.566], [1.141, 4.42, 7.535], [4.697, 5.555, 5.575], [1.064, 3.68, 12.999], [0.534, 9.201, 19.437], [2.021, 5.082, 5.17], [1.091, 3.98, 5.969], [1.39, 8.876, 12.793], [2.138, 8.482, 14.218], [6.965, 6.523, 6.718], [9.321, 10.413, 9.476], [4.732, 4.87, 9.313], [1.127, 6.142, 9.502], [5.476, 10.496, 8.319], [8.082, 6.786, 9.109], [4.266, 1.364, 6.357], [8.49, 2.088, 6.726], [3.159, 6.142, 5.701], [2.283, 10.496, 5.385], [5.17, 10.46, 9.86], [0.908, 5.156, 12.152], [1.742, 2.396, 10.081], [4.793, 6.426, 9.726], [9.384, 10.019, 6.346], [2.674, 8.983, 5.899], [4.204, 9.258, 6.476], [2.622, 1.268, 6.369], [8.585, 3.684, 6.382], [8.774, 4.814, 7.563], [2.877, 6.382, 7.288], [2.441, 1.044, 9.559], [6.706, 0.15, 6.149], [2.934, 7.616, 5.017], [1.292, 8.655, 6.73], [9.941, 1.404, 9.69], [8.154, 0.487, 6.877], [1.854, 2.555, 5.79], [8.895, 10.017, 10.996], [3.169, 4.545, 9.103], [6.853, 9.951, 13.075], [5.348, 3.918, 10.448], [9.471, 7.399, 6.949], [6.307, 4.217, 11.723], [7.084, 4.106, 5.791], [7.301, 8.076, 11.193], [0.193, 2.573, 10.503], [4.824, 8.926, 10.136], [5.06, 7.15, 12.215], [10.009, 3.853, 5.536], [5.543, 4.683, 7.939], [10.542, 9.327, 16.756], [9.614, 6.593, 11.181], [8.002, 6.73, 10.702], [5.377, 4.538, 13.034], [2.418, 9.306, 11.58], [2.164, 1.002, 7.929], [4.392, 7.54, 10.811], [2.068, 5.464, 8.351], [10.655, 2.597, 12.132], [3.993, 1.066, 10.0], [7.254, 2.949, 12.019], [8.352, 6.4, 7.581], [6.032, 5.204, 6.465], [10.206, 9.215, 8.722], [9.686, 3.721, 22.149], [2.18, 10.581, 21.53], [3.667, 7.955, 14.175], [9.09, 8.376, 13.36], [2.284, 9.768, 15.225], [2.215, 7.895, 17.473], [3.623, 8.982, 21.979], [8.188, 9.642, 17.127], [5.78, 9.476, 19.019], [9.167, 8.74, 18.589], [10.265, 9.065, 23.794], [6.146, 4.054, 20.753], [2.211, 1.986, 23.455], [3.392, 1.945, 21.792], [4.983, 10.001, 13.894], [5.251, 6.058, 20.905], [1.004, 3.327, 16.324], [4.44, 3.763, 21.945], [8.998, 1.802, 21.945], [0.951, 0.582, 19.989], [10.483, 7.03, 18.372], [7.122, 5.137, 22.69], [6.331, 10.858, 20.69], [5.051, 3.767, 16.236], [10.077, 7.415, 21.908], [7.524, 8.128, 23.72], [6.248, 7.001, 22.769], [9.29, 0.64, 14.336], [10.191, 10.556, 21.654], [1.816, 3.937, 21.656], [2.292, 9.033, 23.609], [7.102, 2.352, 21.235], [5.201, 1.51, 14.036], [0.937, 7.308, 23.369], [2.034, 7.197, 21.67], [2.281, 2.172, 20.061], [6.161, 7.607, 19.734], [2.561, 5.573, 19.661], [2.204, 5.412, 23.678], [4.034, 3.225, 14.423], [1.611, 5.418, 16.531], [5.442, 9.524, 15.704], [6.601, 2.869, 17.246], [4.679, 1.506, 20.09], [9.031, 5.625, 21.91], [5.098, 6.727, 18.216], [1.109, 3.931, 19.663], [7.624, 4.597, 17.272], [1.751, 7.45, 19.619], [3.334, 5.558, 21.97], [0.823, 3.77, 23.35], [3.326, 8.556, 20.047], [8.694, 8.924, 22.315], [10.207, 1.804, 23.637], [6.292, 10.339, 17.303], [10.316, 5.396, 20.241], [2.257, 0.465, 18.19], [7.69, 10.718, 22.313], [3.721, 2.022, 18.443], [10.227, 5.595, 23.69], [10.211, 2.124, 20.176], [5.708, 8.773, 21.532], [7.834, 4.855, 20.074], [8.213, 9.545, 20.116], [4.253, 7.148, 23.03], [4.619, 0.406, 22.217], [6.982, 1.382, 18.661], [7.685, 7.259, 21.281], [8.993, 5.445, 18.513], [7.534, 1.319, 16.092], [5.259, 3.704, 18.816], [0.999, 10.654, 23.243], [2.662, 2.525, 15.637], [10.379, 4.015, 18.017], [7.259, 5.461, 11.292], [7.561, 1.831, 13.797], [10.448, 1.616, 16.709], [0.988, 7.406, 14.709], [4.87, 6.303, 13.891], [9.311, 0.4, 16.079], [7.859, 7.227, 18.616], [7.469, 3.646, 14.952], [9.382, 6.181, 16.333], [0.585, 6.824, 16.536], [2.619, 3.318, 13.007], [3.628, 10.026, 12.377], [6.322, 6.366, 14.993], [4.951, 1.349, 17.089], [3.97, 5.344, 17.337], [3.692, 5.311, 14.806], [6.468, 0.22, 10.761], [8.862, 5.758, 13.834], [10.015, 7.053, 13.276], [0.42, 3.808, 14.469], [7.864, 5.388, 15.316], [1.814, 9.622, 17.001]]}, "run_times": ["melt and quench of 2 cells with the learned potential PET-MAD, 64 runs (168 atoms): 2,931 to 5,860 s each on 4 vCPUs (AMD EPYC).", "r²SCAN relaxation, 128 runs (168 atoms): 215 to 11,271 s each on 16 vCPUs (AMD EPYC, Intel Xeon).", "HSE06 single point, 4 runs (168 atoms): 455 to 694 s each on 16 vCPUs (AMD EPYC)."]}